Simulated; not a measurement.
{"formula": "RbKAgBi", "space_group": "Amm2", "property": "relaxed structure and formation energy", "method": {"name": "r²SCAN+rVV10", "program": "our DFT code"}, "notes": ["A learned potential took the relaxation's first steps, and DFT finished it. No distortion of lower symmetry was looked for, except any that an order of spins or orbitals brings, so the crystal may be unstable against one.", "The values with spin–orbit coupling rest on a further run, with no atom moved. All the others leave it out. In our tests on six compounds, our DFT code and VASP differed by 0.01 eV per atom on average in the coupling's effect on the formation energy.", "The hull is built from a list of measured and predicted phases of these elements, in the same method. Most of those were relaxed by a learned potential and then loosely by DFT, which in a few left the potential's cell as it was.", "In our tests the cohesive energies of 22 transition metals missed by 0.4 eV per atom on average, and a compound carries its elements' errors in proportion.", "Without spin–orbit coupling, which lowers free atoms of Tl, Pb, Bi and Po, the cohesive energy is too high.", "A label such as Bi1 counts that element's sites, in the structure's order.", "The formation energy is relative to bcc Rb, bcc K, fcc Ag and rhombohedral Bi.", "Our list of phases has no other structure of this formula, so none was compared.", "The gap in r²SCAN+rVV10 is typically 20 to 30% too narrow, by our tests.", "With spin–orbit coupling a gap in r²SCAN+rVV10 is usually too narrow, so it needn't be nearer the real one than the gap without."], "structure": {"cell": {"a": 6.416, "b": 10.816, "c": 8.462}, "sites": [["Rb", "4d", 0, 0.1727, 0], ["K", "4e", 0.5, 0.1708, 0.3057], ["Ag", "4c", 0.2485, 0, 0.6495], ["Bi", "2a", 0, 0, 0.3811], ["Bi", "2b", 0.5, 0, 0.916]], "relaxed_in": "r²SCAN+rVV10", "before_relaxation": {"source": "a calculated one from the Open Quantum Materials Database", "space_group": "Amm2", "cell": {"a": 6.716, "b": 11.056, "c": 8.342}, "sites": [["Rb", "4d", 0, 0.1719, 0], ["K", "4e", 0.5, 0.1705, 0.3262], ["Ag", "4c", 0.2559, 0, 0.6583], ["Bi", "2a", 0, 0, 0.3913], ["Bi", "2b", 0.5, 0, 0.9328]]}}, "values": {"formation_energy_eV_per_atom": -0.387, "energy_above_hull_meV_per_atom": 5, "cohesive_energy_eV_per_atom": 2.25, "band_gap_eV": 1.13, "gap_is_direct": false, "least_direct_gap_eV": 1.26, "density_g_per_cm3": 4.99, "volume_Å3_per_atom": 36.7, "magnetic_order": "none", "formation_energy_with_spin_orbit_eV_per_atom": -0.375, "band_gap_with_spin_orbit_eV": 0.89, "least_direct_gap_with_spin_orbit_eV": 1.13, "dimensions_of_bonding": 3, "is_polar": true, "nearest_neighbours_Å": {"Ag–Bi": 2.77, "K–Bi": 3.68, "Rb–Bi": 3.68}, "neighbours": {"Rb": "4 Bi (1 at 3.68, 1 at 3.73 and 2 at 3.78 Å), 3 Rb (1 at 3.74 and 2 at 4.55 Å), 4 Ag (2 at 3.85 and 2 at 4.08 Å) and 4 K (2 at 3.98 and 2 at 4.12 Å)", "K": "4 Bi (1 at 3.68, 2 at 3.76 and 1 at 3.78 Å), 3 K (1 at 3.69 and 2 at 4.56 Å), 4 Ag (2 at 3.81 and 2 at 4.13 Å) and 4 Rb (2 at 3.98 and 2 at 4.12 Å)", "Ag": "2 Bi at 2.77 Å (179° apart), 2 Ag at 3.19 and 3.23 Å, 4 K (2 at 3.81 and 2 at 4.13 Å) and 4 Rb (2 at 3.85 and 2 at 4.08 Å)", "Bi1": "2 Ag at 2.77 Å (70° apart), 4 Rb (2 at 3.68 and 2 at 3.73 Å) and 4 K at 3.76 Å", "Bi2": "2 Ag at 2.77 Å (71° apart), 4 K (2 at 3.68 and 2 at 3.78 Å) and 4 Rb at 3.78 Å"}, "lowest_mixture_of_other_formulas": [{"formula": "K2AgBi", "space_group": "Cmcm", "share_of_atoms": 0.5, "formation_energy_eV_per_atom": -0.397, "structure_is_from": "the Materials Project"}, {"formula": "Rb2AgBi", "space_group": "Cmcm", "share_of_atoms": 0.5, "formation_energy_eV_per_atom": -0.386, "structure_is_by_analogy": true}], "energy_above_that_mixture_meV_per_atom": 5}, "notes_on_the_results": {"notes": ["No moments survive from a start with parallel spins.", "The band gap is indirect, from the zone-boundary point k = (0, 1, 0) to Γ. The least direct gap lies at Γ. Here k is in the reciprocal axes of the conventional cell."], "on_the_method": {"known_error": "On compounds with a large volume per atom in our tests, it missed measured formation enthalpies by 0.06 eV per atom and volumes by 1.7% on average. Its competing phases and elements may have used any of our builds. Put on one zero, their energies agreed within 0.13 meV per atom in nine of ten, but about one magnetic run in fifty ended in another state."}}, "run_times": {"relaxation_and_ground_state": ["The learned potential PET-MAD, first guess at the structure, which DFT may not use (8 atoms): 11 s on 4 vCPUs (AMD EPYC).", "Our DFT code, r²SCAN+rVV10 single point, 2 runs (8 atoms): 9 s (3×3×3 k-mesh) and 21 s (36 k-points, spin-polarised) on 4 vCPUs (Intel Xeon).", "Our DFT code, r²SCAN+rVV10 relaxation (8 atoms, 36 k-points, 7 steps): 26 s on 4 vCPUs (Intel Xeon).", "Our DFT code, r²SCAN+rVV10 relaxation (8 atoms, 144 k-points, 4 steps): 13 s on 16 vCPUs (AMD EPYC).", "Our DFT code, r²SCAN+rVV10 single point with band energies, 2 runs (8 atoms, 36 k-points): 13 s (bands at 18 k-points) and 18 s (bands at 55 k-points) on 4 vCPUs (Intel Xeon).", "Our DFT code, r²SCAN+rVV10+SOC single point with band energies, 2 runs (8 atoms, 3×3×3 k-mesh): 12 s (bands at 10 k-points) and 12 s (with a search for the band edges over many further k-points) on 16 vCPUs (Intel Xeon).", "Together these used 16 vCPU-minutes."]}}